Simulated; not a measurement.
{"film": "amorphous In–Ga–Zn oxide (In:Ga:Zn = 5:1:3)", "defect": "two H in an oxygen vacancy", "method": "Plane-wave PAW DFT in VASP 6.6.1, with the potentials In_d, Ga_d_GW, Zn, O and H, at 450 eV, in a periodic amorphous cell of about 72 metal atoms, made self-consistent at the one k-point (¼, ¼, ¼). Each run begins with a rough one in PBEsol, which in a charged cell gives a BRMIX warning, as it starts from neutral atoms. Every run is a single point at a structure that r²SCAN relaxed in our DFT code, in a cell that a learned potential had quenched. A defect's structure is a minimum from a search about one site. It needn't be the lowest there, nor its charge the stable one. The cell has one defect for about 100 O, and a uniform background cancels any charge. Its O are matched to the perfect film's by the least movement, which also names any vacant site, and a distance from the defect is from the nearest of that site and its H. r²SCAN and LAK are meta-GGAs, and HSE06 is a screened hybrid. A shift is a core electron's binding energy, as XPS sees it, less its element's mean in the perfect cell. An initial-state shift has no hole, and is that of the depth of r²SCAN's 1s level, for the metals too. A shift with the hole comes from the cost in total energy of taking an electron from one atom's O 1s, In 3d, Ga 2p or Zn 2p shell and out of the cell, while the valence electrons relax, without spin, and the atoms and the other core electrons are held. That cost less the 1s level's depth is set against its mean over eight O, or two atoms of that metal, drawn at random from the perfect cell, and the difference is added to the initial-state shift. A defect's cell is aligned with the perfect one on the levels of the half of the atoms that lie furthest from the defect. The atoms described are any hydroxyl's O, the nearest metal to any H on metal and, where electrons are trapped, the nearby metal or pair of metals whose spheres gain most s electrons in r²SCAN. Beside an H, those must also match the metals that hold the electrons in our DFT code. If that leaves no O or no metal, the most changed one is added, which is that within 4 Å whose 1s level the defect moves most, up or down. In, Ga and Zn count as bonded to O within 2.65, 2.35 and 2.5 Å, and to H within 2.45, 2.2 and 2.25, and H to O within 1.3.", "film's_making": "The film is modelled by 6 cubic, periodic and stoichiometric cells of 168 atoms, with no surface and no hydrogen of their own. A learned potential cooled each from a melt, at 10 K/ps from 1,900 to 700 K, at no pressure. 2 more of this film's cells were dropped for beginning to crystallise. r²SCAN relaxed the cells to zero pressure, though a cube keeps a shear stress of about 1 GPa, and aged them: it put a vacancy (neutral, and +2) or a proton at each O, or a hydride beside each metal atom, relaxed, undid that and relaxed again, and kept any form that was over 0.04 eV lower with no O–O or metal–metal bond. A wider search can still find lower ones. A sputtered or ALD film isn't made so, and its structure may differ.", "known_errors": "An initial-state shift can have the wrong sign beside a defect: in our first 450 or so defects, r²SCAN's hole added 0.4 to 1.0 eV at a hydroxyl, and took 0.3 to 1.0 eV from a metal with trapped electrons, 0.2 ± 0.1 from a hydride's metal and 0.1 ± 0.2 from an O beside a vacancy. Beside a charged defect that was alone, with no free carriers, the shifts would be roughly 0.2 eV higher for each positive charge and lower for each negative one, which can be 100% of them, and that isn't added. The few drawn atoms leave the zero of the shifts with a hole unsure by about 0.04 eV, or 8% of a shift of 0.5 eV. In five defects' cells, a cutoff of 600 eV or four k-points moved r²SCAN's shifts by at most 0.01 eV, or 2% of their mean size. Between gases, such shifts were within about 5% of those of PySCF with all electrons, though each metal had only two or three gases. No larger cell was tried, and no second code has repeated a film.", "lab_check": "Against hydroxyls' measured O 1s shifts in eight crystalline hydroxides and oxyhydroxides, r²SCAN's were 14% (0.16 eV) off on average, mostly too small, which passes our bar of 25%. LAK's and HSE06's were 12% off. In amorphous InGaZnO₄, ZnGa₂O₄ and ZnAl₂O₄, seven separations of O 1s from a metal's line, less the same in that metal's own oxide, were 92% (0.23 eV) off in r²SCAN, which misses that bar, though the sources themselves scatter by 0.1 to 0.3 eV. The shifts of metal–metal bonds in GaSe and InSe had the right sign and were 33% too small, but are too few for a test. No shift at a vacancy or a hydride was checked.", "series": "XPS shifts: pairs of H in oxygen vacancies in amorphous In–Ga–Zn oxide (In:Ga:Zn = 5:1:3)", "cell": {"name": "cell 5, site 83", "atoms_with_no_defect": "In40 Ga8 Zn24 O96", "side_Å": 12.97, "film's_density_g/cm³": 6.31}, "charge": "0", "hydrogen_is": "two H on metals", "metals_about_the_vacant_site_in_the_perfect_film": "In2GaZn", "atoms_within_4_Å_of_the_defect_or_described_below,_by_their_numbers_in_this_cell,_xyz_in_Å": "the vacant site: -0.35 0.45 -0.71; H 167: 0.00 0.00 0.00; H 168: -0.79 1.17 -1.83; Ga 47: -0.76 -1.42 0.20; Zn 48: 0.19 1.28 1.13; In 30: 0.95 1.53 -2.13; In 17: -2.49 1.32 -0.83; O 126: 1.68 0.02 1.74; O 160: -2.38 -0.39 0.41; O 95: 1.25 -2.27 -0.11; O 74: -3.21 0.46 -2.62; O 138: -2.36 3.26 -2.49; O 157: 1.06 2.66 -0.03; O 150: -1.52 2.59 0.51; O 121: 0.90 0.74 -4.09; In 10: 2.74 -0.85 0.10; O 136: -1.16 -2.21 -1.42; O 98: 2.56 0.69 -1.21; Zn 53: -2.20 -0.48 -4.09; O 158: -0.70 -2.57 1.69; O 112: 1.17 3.45 -2.91; O 99: -0.57 1.54 2.97; In 2: -0.70 4.27 -3.24; Zn 65: -0.37 4.04 0.00; Zn 60: -3.53 2.12 -3.69; Zn 63: 0.54 -3.16 -1.72; Zn 61: 1.31 -0.73 3.56; Zn 57: 0.60 2.16 -5.36; O 80: -4.39 2.21 -0.52", "about_this_form": ["The perfect film here is a lower form of the cell, to which the search for this defect led, though the drawn atoms are the first form's."], "atoms": [{"line": "O 1s of atom 121", "is": "the most changed O within 4 Å", "neighbours_(and_how_many_O_each_metal_has)": "Zn at 1.91 Å (4 O), Zn at 1.93 Å (4 O), In at 2.12 Å (4 O)", "from_the_defect_Å": 2.85, "in_the_perfect_film": "Zn at 1.94 Å (4 O), Zn at 1.97 Å (4 O), In at 2.11 Å (5 O)", "moved_from_there_Å": 0.26, "initial-state_shift_in_r²SCAN_eV": -0.65, "of_which_the_change_from_the_perfect_film_eV": -0.33, "shift_with_the_hole_eV": {"r²SCAN": -0.76, "LAK": -0.77, "HSE06": -0.82}}, {"line": "Ga 2p of atom 47", "is": "the nearest metal to an H on metal", "neighbours": "O at 1.84, 1.89, 1.93 and 2.20 Å; H at 1.63 Å; nearest metal Zn at 2.89 Å", "from_the_defect_Å": 1.63, "in_the_perfect_film": "O at 1.84, 1.94, 1.97, 1.98 and 2.05 Å; nearest metal Zn at 2.84 Å", "moved_from_there_Å": 0.14, "initial-state_shift_in_r²SCAN_eV": -0.11, "of_which_the_change_from_the_perfect_film_eV": -0.03, "shift_with_the_hole_eV": {"r²SCAN": -0.31, "LAK": -0.29, "HSE06": -0.32}}, {"line": "In 3d of atom 30", "is": "the nearest metal to an H on metal", "neighbours": "O at 2.03, 2.09, 2.12 and 2.39 Å; H at 1.80 Å; nearest metal Zn at 3.25 Å", "from_the_defect_Å": 1.8, "in_the_perfect_film": "O at 2.04, 2.11, 2.11, 2.14 and 2.33 Å; nearest metal Zn at 3.16 Å", "moved_from_there_Å": 0.14, "initial-state_shift_in_r²SCAN_eV": -0.25, "of_which_the_change_from_the_perfect_film_eV": 0.0, "shift_with_the_hole_eV": {"r²SCAN": -0.38, "LAK": -0.43, "HSE06": -0.38}}], "other_atoms_within_4_Å": {"columns": "the atom (and its neighbours), its distance from the defect in Å, its initial-state shift in r²SCAN, and the change in that from the perfect film, in eV", "rows": ["Zn 48 (4 O and 1 H, was 5 O) 1.72 0.41 0.40", "In 17 (5 O and 1 H, was 6 O) 1.99 -0.27 0.07", "O 126 (InZn3) 2.42 0.01 -0.14", "O 160 (In2Ga) 2.45 -0.26 -0.10", "O 95 (In2GaZn) 2.59 -0.15 -0.20", "O 74 (In2Zn2) 2.65 -0.08 -0.05", "O 138 (In3Zn) 2.70 0.11 -0.13", "O 157 (InGaZn2) 2.71 0.00 0.06", "O 150 (In2Zn2) 2.72 -0.27 0.16", "In 10 (5 O) 2.87 -0.17 -0.11", "O 136 (GaZn2) 2.87 -0.36 0.10", "O 98 (In2Zn) 2.91 -0.45 0.00", "Zn 53 (4 O) 3.14 0.24 0.06", "O 158 (In2GaZn) 3.16 0.11 0.07", "O 112 (In3) 3.19 -0.19 -0.07", "O 99 (In2Zn2) 3.39 0.29 0.05", "In 2 (5 O) 3.41 0.23 0.01", "Zn 65 (4 O) 3.43 0.05 0.11", "Zn 60 (4 O) 3.45 0.34 0.00", "Zn 63 (4 O) 3.64 -0.33 -0.10", "Zn 61 (4 O) 3.86 0.14 0.02", "Zn 57 (4 O) 3.92 -0.32 -0.07", "O 80 (In3Zn) 3.97 -0.17 -0.01"]}, "initial-state_shifts_in_r²SCAN_of_the_cell's_95_O": {"mean_change_from_the_perfect_film_of_the_14_within_4_Å_eV": -0.04, "greatest_eV": {"here": 0.86, "at_the_same_sites_in_the_perfect_film": 0.85}, "number_over_+0.8_eV": {"here": 1, "at_the_same_sites_in_the_perfect_film": 1}}, "mean_seconds_for_one_hole_on_16_vCPUs,_with_the_last_two_starting_from_r²SCAN's_orbitals": {"the start in PBEsol": 284, "r²SCAN": 449, "LAK": 537, "HSE06": 2615}, "run_times": ["r²SCAN ground state, with core levels and field gradients, in VASP, 2 runs (168 to 169 atoms): 660 to 881 s each on 16 vCPUs (Intel Xeon).", "single points with a core hole in r²SCAN, then LAK, then HSE06, in VASP, 3 runs (169 atoms): 3,736 to 3,964 s each on 16 vCPUs (AMD EPYC, Intel Xeon).", "LAK ground state, with core levels and field gradients, in VASP (169 atoms): 1,012 s on 16 vCPUs (AMD EPYC).", "HSE06 ground state, with core levels and field gradients, in VASP (169 atoms): 2,991 s on 16 vCPUs (Intel Xeon)."]}